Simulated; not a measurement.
{"formula": "Ca3UO6", "space_group": "R-3", "property": "electronic permittivity and Born charges", "method": {"name": "HSE06 perturbation theory, with the ions held, on the structure from r²SCAN", "program": "dft", "known_error": "In our tests of HSE06 on 19 crystals without moments, the electronic permittivity was typically 2% from the measured one, and at worst 35% too low, but no tested crystal had Pa or a heavier actinide."}, "notes": ["The indices and the reflectance, at normal incidence, hold well below the gap and above the vibrations, and the polarisability is by Clausius and Mossotti's relation. A single permittivity is a mean over directions, and the single index and the reflectance follow from the mean electronic permittivity. The principal indices are listed lowest first, and the birefringence is their spread.", "Tensors have x along a and y in the plane of a and b, and a Born tensor is that of the atom at its site's listed position, with a row for each direction of the field. An element's sites are numbered in the structure's order.", "The structure's stability wasn't tested in HSE06.", "The values leave out spin–orbit coupling.", "The remaining notes are on the crystal's structure and ground state.", "Where empty 5f levels set the gap, that in r²SCAN can be far narrower than a hybrid functional's, and we haven't tested it against measurement.", "With spin–orbit coupling a gap in r²SCAN is usually too narrow, so it needn't be nearer the real one than the gap without."], "values": {"electronic_permittivity": 3.37, "refractive_index": 1.84, "principal_refractive_indices": [1.817, 1.847, 1.847], "birefringence": 0.029, "reflectance_below_the_gap": 0.087, "electronic_polarisability_Å3_per_formula_unit": 16.1, "electronic_permittivity_tensor": [[3.41, 0, 0], [0, 3.41, 0], [0, 0, 3.3]], "born_charges_e": [{"site": "Ca", "mean": 2.42, "tensor": [[2.3, -0.07, -0.05], [0.01, 2.62, -0.14], [-0.32, 0.13, 2.34]]}, {"site": "U1", "mean": 5.36, "tensor": [[5.01, 0.03, 0], [-0.03, 5.01, 0], [0, 0, 6.07]]}, {"site": "U2", "mean": 5.36, "tensor": [[5.88, 0.16, 0], [-0.16, 5.88, 0], [0, 0, 4.33]]}, {"site": "O1", "mean": -2.1, "tensor": [[-1.69, 0.48, -0.48], [0.46, -2.62, 0.98], [-0.4, 1.01, -2.0]]}, {"site": "O2", "mean": -2.11, "tensor": [[-1.48, 0.46, -0.36], [0.46, -2.77, 0.94], [-0.25, 0.86, -2.07]]}]}, "structure": {"cell": {"a": 9.623, "c": 11.394}, "sites": [["Ca", "18f", 0.0385, 0.2673, 0.2109], ["U", "3a", 0, 0, 0], ["U", "3b", 0, 0, 0.5], ["O", "18f", 0.0261, 0.181, 0.8862], ["O", "18f", 0.0296, 0.1994, 0.4057]], "relaxed_in": "r²SCAN", "starting_structure": "a calculated one from the Materials Project"}, "ground_state": {"method": "r²SCAN", "program": "dft", "energy_above_hull_meV_per_atom": 0, "magnetic_order": "none"}, "run_times": {"this_property": ["HSE06 single point (20 atoms, 3×3×3 k-mesh): 57 s on 16 vCPUs (AMD EPYC).", "HSE06 DFPT permittivity and Born charges with their ground state (20 atoms, 3×3×3 k-mesh): 3.4 min on 32 vCPUs (AMD EPYC).", "Together these used 2.1 vCPU-hours."]}}